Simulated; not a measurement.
{"formula": "Cs2MnSe3", "space_group": "Cmcm", "property": "relaxed structure and formation energy", "method": {"name": "r²SCAN+rVV10", "program": "dft"}, "notes": ["A learned potential took the relaxation's first steps, and DFT finished it. No distortion of lower symmetry was looked for, except any that an order of spins or orbitals brings, so the crystal may be unstable against one.", "The hull is built from a list of measured and predicted phases of these elements, in the same method. Most of those were relaxed by a learned potential and then loosely by DFT, which in a few left the potential's cell as it was.", "In our tests the cohesive energies of 22 transition metals missed by 0.4 eV per atom on average, and a compound carries its elements' errors in proportion.", "A label such as Se1 counts that element's sites, in the structure's order.", "The formation energy is relative to bcc Cs, antiferromagnetic δ-Mn (lower in r²SCAN+rVV10 than its usual form) and trigonal Se.", "Our list of phases has no other structure of this formula, so none was compared.", "r²SCAN+rVV10 can give a metal moments that are too large, or that the real one lacks, and can choose the wrong order."], "caution": "Some of these results are doubtful; see the notes after them.", "values": {"formation_energy_eV_per_atom": -1.094, "energy_above_hull_meV_per_atom": 66, "cohesive_energy_eV_per_atom": 3.28, "band_gap_eV": 0.0, "states_at_fermi_level_per_eV_per_atom": 0.09, "unenhanced_sommerfeld_coefficient_mJ_per_K2_per_mol_of_atoms": 0.22, "density_g_per_cm3": 4.66, "volume_Å3_per_atom": 33.11, "magnetic_order": "ferromagnetic", "kind_of_order_is_decided_in_this_method": false, "net_moment_μB_per_formula_unit": 3.0, "dimensions_of_bonding": 3, "is_polar": false, "nearest_neighbours_Å": {"Mn–Se": 2.38, "Cs–Se": 3.6}, "neighbours": {"Cs": "7 Se (4 at 3.60, 1 at 3.70 and 2 at 3.82 Å)", "Mn": "5 Se (1 at 2.38 and 4 at 2.43 Å) [MnSe₅ square pyramid]", "Se1": "1 Mn at 2.38 Å and 6 Cs (2 at 3.70 and 4 at 3.82 Å)", "Se2": "2 Mn at 2.43 Å (94° apart) and 4 Cs at 3.60 Å"}, "shortest_distances_of_other_pairs_Å": {"Mn–Mn": 3.55, "Cs–Cs": 3.87}, "lowest_mixture_of_other_formulas": [{"formula": "Cs2Mn3Se4", "space_group": "Ibam", "share_of_atoms": 0.5, "formation_energy_eV_per_atom": -1.233, "structure_is_from": "the Materials Project"}, {"formula": "Cs2Se3", "space_group": "Cmc2_1", "share_of_atoms": 0.278, "formation_energy_eV_per_atom": -1.013, "structure_is_from": "the Materials Project"}, {"formula": "Cs2Se2", "space_group": "Pbam", "share_of_atoms": 0.222, "formation_energy_eV_per_atom": -1.179, "structure_is_by_analogy": true}], "energy_above_that_mixture_meV_per_atom": 66}, "structure": {"cell": {"a": 12.859, "b": 9.388, "c": 6.582}, "sites": [["Cs", "8g", 0.1506, 0.16, 0.25], ["Mn", "4c", 0, 0.5705, 0.25], ["Se", "4c", 0, 0.8241, 0.25], ["Se", "8e", 0.3706, 0, 0]], "relaxed_in": "r²SCAN+rVV10", "before_relaxation": {"source": "a calculated one from the Alexandria database", "space_group": "Cmcm", "cell": {"a": 13.282, "b": 9.557, "c": 6.595}, "sites": [["Cs", "8g", 0.1508, 0.161, 0.25], ["Mn", "4c", 0, 0.5736, 0.25], ["Se", "4c", 0, 0.8225, 0.25], ["Se", "8e", 0.3746, 0, 0]]}}, "notes_on_the_results": {"notes": ["The states at the Fermi level are averaged over about 0.1 eV. Its bands overlap so little that this average may be what gives it most of them, so they and the Sommerfeld coefficient are only rough.", "Another state ties with parallel spins, which are shown by convention.", "Through its 5 Se, Mn shares edges with 2 Mn. That count leaves out Cs.", "The relaxed crystal is itself among the listed phases, one from Alexandria.", "The magnetic order is undecided, since the lowest states are too close to rank with confidence.", "It has no gap, as the valence and conduction bands overlap, by at least 0.03 eV.", "Its bands, in r²SCAN+rVV10, touch or overlap only slightly, and that functional can close a real gap."], "on_the_method": {"known_error": "On compounds with a large volume per atom in our tests, it missed measured formation enthalpies by 0.06 eV per atom and volumes by 1.7% on average. Its competing phases and elements may have used any of our builds. Put on one zero, their energies agreed within 0.13 meV per atom in nine of ten, but about one magnetic run in fifty ended in another state."}}, "run_times": {"relaxation_and_ground_state": ["The learned potential PET-OMat, first guess at the structure, which DFT may not use (12 atoms): 15 s on 4 vCPUs (AMD EPYC).", "r²SCAN+rVV10 single point (12 atoms, 24 k-points, spin-polarised): 26 s on 4 vCPUs (Intel Xeon).", "r²SCAN+rVV10 single point, 18 runs (spin-polarised): from 12 s (12 atoms, 120 k-points, light settings) to 2.7 min (48 atoms, 64 k-points, light settings) on 16 vCPUs, summing to 9.9 min.", "r²SCAN+rVV10 relaxation (12 atoms, 54 k-points, spin-polarised, 5 steps): 23 s on 16 vCPUs (Intel Xeon).", "r²SCAN+rVV10 single point with band energies, 5 runs (12 atoms, 240 k-points, spin-polarised): from 28 s (bands at 15 k-points) to 54 s (bands at 120 k-points) on 16 vCPUs (Intel Xeon), summing to 3.3 min.", "Together these used 3.7 vCPU-hours."]}}